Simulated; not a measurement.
{"formula": "AlICl6", "space_group": "P2_1", "property": "relaxed structure and formation energy", "method": {"name": "r²SCAN+rVV10", "program": "dft", "known_error": "On crystals of molecules or chains in our tests, it missed measured formation enthalpies by 0.07 eV per atom and volumes by 3% on average. Its competing phases and elements may have used any of our builds. Put on one zero, their energies agreed within 0.13 meV per atom in nine of ten, but about one magnetic run in fifty ended in another state."}, "notes": ["The values with spin–orbit coupling rest on a further run, with no atom moved. All the others leave it out.", "The hull is built from a list of measured and predicted phases of these elements, in the same method. Most of those were relaxed by a learned potential and then loosely by DFT, which in a few left the potential's cell as it was.", "A label such as Cl1 counts that element's sites, in the structure's order.", "The formation energy is relative to fcc Al, solid I₂ and Cl₂ molecules.", "Our list of phases has no other structure of this formula, so none was compared.", "The gap of a halide in r²SCAN+rVV10 is typically 25 to 35% too narrow, by our tests.", "With spin–orbit coupling a gap in r²SCAN+rVV10 is usually too narrow, so it needn't be nearer the real one than the gap without."], "values": {"formation_energy_eV_per_atom": -1.096, "energy_above_hull_meV_per_atom": 9, "cohesive_energy_eV_per_atom": 2.73, "band_gap_eV": 2.51, "gap_is_direct": false, "least_direct_gap_eV": 2.54, "density_g_per_cm3": 2.68, "volume_Å3_per_atom": 28.38, "magnetic_order": "none", "formation_energy_with_spin_orbit_eV_per_atom": -1.098, "band_gap_with_spin_orbit_eV": 2.39, "least_direct_gap_with_spin_orbit_eV": 2.43, "dimensions_of_bonding": 1, "is_polar": true, "nearest_neighbours_Å": {"Al–Cl": 2.11, "I–Cl": 2.34}, "neighbours": {"Al": "4 Cl (2 at 2.11 and 2 at 2.19 Å) [AlCl₄ tetrahedron, angles 105 to 115°]", "I": "4 Cl (2 at 2.34 and 2 at 2.84 Å, the nearest two 97° apart)", "Cl1 and Cl3": "1 Al at 2.11 Å", "Cl2 and Cl5": "1 Al at 2.19 Å and 1 I at 2.84 Å (Al–Cl–I 107 to 114°)", "Cl4 and Cl6": "1 I at 2.34 Å"}, "lowest_mixture_of_other_formulas": [{"formula": "AlCl3", "space_group": "C2/m", "share_of_atoms": 0.5, "formation_energy_eV_per_atom": -1.856, "structure_is_from": "the Materials Project"}, {"formula": "ICl3", "space_group": "P-1", "share_of_atoms": 0.5, "formation_energy_eV_per_atom": -0.355, "structure_is_from": "the Materials Project"}], "energy_above_that_mixture_meV_per_atom": 9}, "measured": ["Measured at an unlisted temperature: a = 6.110 Å, b = 11.020 Å, c = 6.920 Å and β = 99.10° (Vonk and Wiebenga, Acta Crystallographica 12, 859, 1959; COD 2310997). The relaxed volume is 1.3% smaller. In the measured cell, the relaxed fractional coordinates put every atom within 0.24 Å of its measured place. One I atom's 2 nearest Cl in the measured crystal lie at a mean of 2.28 Å, and in the relaxed one the same atoms lie at a mean of 2.34 Å. Either the calculation or the measurement may be at fault, since published coordinates are often much less sure than the cell.", "Measured on ICl2AlCl4 (monoclinic): density 2.64 g/cm³ (single crystal, X-ray density, single-crystal X-ray diffraction).", "Measured: volume 28.75 Å³/atom (diffraction)."], "structure": {"cell": {"a": 6.051, "b": 10.849, "c": 6.981, "beta": 97.87}, "sites": [["Al", "2a", 0.0866, 0, 0.0214], ["I", "2a", 0.4856, 0.3423, 0.3063], ["Cl", "2a", 0.1887, 0.1272, 0.8223], ["Cl", "2a", 0.1932, 0.8138, 0.952], ["Cl", "2a", 0.1998, 0.0399, 0.3149], ["Cl", "2a", 0.2004, 0.3868, 0.4917], ["Cl", "2a", 0.2779, 0.4924, 0.0007], ["Cl", "2a", 0.3052, 0.7139, 0.468]], "relaxed_in": "r²SCAN+rVV10", "before_relaxation": {"source": "a measured one from the Crystallography Open Database", "space_group": "P2_1", "cell": {"a": 6.11, "b": 11.02, "c": 6.92, "beta": 99.1}, "sites": [["Al", "2a", 0.095, 0, 0.022], ["I", "2a", 0.493, 0.343, 0.309], ["Cl", "2a", 0.191, 0.126, 0.828], ["Cl", "2a", 0.191, 0.824, 0.957], ["Cl", "2a", 0.194, 0.048, 0.308], ["Cl", "2a", 0.234, 0.382, 0.507], ["Cl", "2a", 0.27, 0.502, 0.016], ["Cl", "2a", 0.292, 0.718, 0.482]]}}, "notes_on_the_results": {"notes": ["DFT reaches this structure both by itself and after a learned potential has taken the relaxation's first steps. No distortion of lower symmetry was looked for, except any that an order of spins or orbitals brings, so the crystal may be unstable against one.", "Through its 4 Cl, Al shares corners with 2 I. Through its 4 Cl, I shares corners with 2 Al.", "The strongest bonds, judged by their lengths, form chains, and the shortest contact between those is Cl–Cl at 3.37 Å.", "No moments survive from a start with parallel spins.", "The band gap is indirect, from Γ to a point near k = (0.28, 0, −0.04). At their nearest, the two edges' k-points lie 0.29 Å⁻¹ apart. The least direct gap lies at Γ. Here k is in the reciprocal axes of the conventional cell."]}, "run_times": {"relaxation_and_ground_state": ["r²SCAN+rVV10 single point, 2 runs (16 atoms, 24 k-points, spin-polarised): 12 s each on 16 vCPUs (AMD EPYC).", "r²SCAN+rVV10 single point (16 atoms, 20 k-points): 17 s on 4 vCPUs (AMD EPYC).", "r²SCAN+rVV10 relaxation, 4 runs (16 atoms): from 14 s (20 k-points, 7 steps) to 22 s (24 k-points, 9 steps) on 16 vCPUs (AMD EPYC), summing to 74 s.", "r²SCAN+rVV10 single point with band energies, 2 runs (16 atoms, 24 k-points): 11 s (bands at 15 k-points) and 22 s (bands at 79 k-points) on 16 vCPUs (AMD EPYC).", "r²SCAN+rVV10+SOC single point with band energies, 2 runs (16 atoms, 20 k-points): 28 s (bands at 14 k-points) and 37 s (with a search for the band edges over many further k-points) on 16 vCPUs (AMD EPYC).", "Together these used 53 vCPU-minutes."]}}